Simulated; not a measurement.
{"formula": "CsTlCoCl4", "space_group": "P2_1/m", "property": "relaxed structure and formation energy", "method": {"name": "r²SCAN+U+rVV10 (U = 2.3 eV on Co)", "program": "our DFT code", "known_error": "On oxides and halides with a U in our tests, it missed measured formation enthalpies by 0.03 eV per atom and volumes by 2% on average. Its competing phases and elements may have used any of our builds. Put on one zero, their energies agreed within 0.13 meV per atom in nine of ten, but about one magnetic run in fifty ended in another state."}, "notes": ["A learned potential took the relaxation's first steps, and DFT finished it. No distortion of lower symmetry was looked for, except any that an order of spins or orbitals brings, so the crystal may be unstable against one.", "The values with spin–orbit coupling rest on a further run, with no atom moved and the spins started along c. All the others leave it out. In our tests on six compounds, our DFT code and VASP differed by 0.01 eV per atom on average in the coupling's effect on the formation energy.", "The hull is built from a list of measured and predicted phases of these elements, in the same method. Most of those were relaxed by a learned potential and then loosely by DFT, which in a few left the potential's cell as it was.", "The energies of the metals with a U, and of O₂, F₂ and Cl₂, each have a shift that is fitted to measured formation enthalpies.", "A label such as Cl1 counts that element's sites, in the structure's order.", "The formation energy is relative to bcc Cs, hcp Tl, Co's fitted energy and Cl₂'s fitted energy.", "Our list of phases has no other structure of this formula, so none was compared.", "Its gap is called direct or indirect in the zone of the magnetic cell, which is twice as large as the crystal's primitive cell and folds its bands.", "In our tests on five chlorides and bromides, the gap in r²SCAN with a U was up to 1.5 eV too narrow.", "r²SCAN+U+rVV10 can choose the wrong magnetic order, or give one to a crystal that really has none."], "caution": "Some of these results are doubtful; see the notes after them.", "values": {"formation_energy_eV_per_atom": -1.472, "energy_above_hull_meV_per_atom": 13, "band_gap_eV": 3.26, "gap_is_direct": false, "least_direct_gap_eV": 3.29, "density_g_per_cm3": 4.3, "volume_Å3_per_atom": 29.71, "magnetic_order": "antiferromagnetic", "kind_of_order_is_decided_in_this_method": true, "net_moment_μB_per_formula_unit": 0.0, "formation_energy_with_spin_orbit_eV_per_atom": -1.446, "band_gap_with_spin_orbit_eV": 3.23, "dimensions_of_bonding": 3, "is_polar": false, "nearest_neighbours_Å": {"Co–Cl": 2.26, "Tl–Cl": 3.14, "Cs–Cl": 3.4}, "neighbours": {"Cs": "10 Cl at 3.40 to 3.89 Å [1 more Cl at 4.54 Å]", "Tl": "9 Cl at 3.14 to 3.71 Å and 1 Co at 3.52 Å", "Co": "4 Cl (3 at 2.26 and 1 at 2.29 Å) [CoCl₄ tetrahedron]", "Cl1": "1 Co at 2.29 Å, 4 Tl (1 at 3.14, 1 at 3.34 and 2 at 3.71 Å) and 1 Cs at 3.40 Å", "Cl2": "1 Co at 2.26 Å, 1 Tl at 3.23 Å and 3 Cs (1 at 3.52 and 2 at 3.59 Å)", "Cl3": "1 Co at 2.26 Å, 2 Tl at 3.21 and 3.50 Å and 3 Cs (1 at 3.57, 1 at 3.71 and 1 at 3.89 Å)"}, "shortest_distances_of_other_pairs_Å": {"Cs–Co": 3.99}, "lowest_mixture_of_other_formulas": [{"formula": "CsCoCl3", "space_group": "P6_3/mmc", "share_of_atoms": 0.714, "formation_energy_eV_per_atom": -1.615, "structure_is_from": "the Materials Project"}, {"formula": "TlCl", "space_group": "Pm-3m", "share_of_atoms": 0.286, "formation_energy_eV_per_atom": -1.158, "structure_is_from": "the Materials Project"}], "energy_above_that_mixture_meV_per_atom": 13}, "structure": {"cell": {"a": 6.4, "b": 7.083, "c": 9.514, "beta": 105.34}, "sites": [["Cs", "2e", 0.256, 0.25, 0.4001], ["Tl", "2e", 0.6645, 0.25, 0.9799], ["Co", "2e", 0.1138, 0.25, 0.7843], ["Cl", "2e", 0.1694, 0.25, 0.0323], ["Cl", "2e", 0.7595, 0.25, 0.6633], ["Cl", "4f", 0.2765, -0.0103, 0.7253]], "relaxed_in": "r²SCAN+U+rVV10 (U = 2.3 eV on Co)", "before_relaxation": {"source": "a calculated one from the Alexandria database", "space_group": "P2_1/m", "cell": {"a": 6.86, "b": 7.363, "c": 9.819, "beta": 110.21}, "sites": [["Cs", "2e", 0.2326, 0.25, 0.4085], ["Tl", "2e", 0.6679, 0.25, 0.9719], ["Co", "2e", 0.0976, 0.25, 0.7925], ["Cl", "2e", 0.1646, 0.25, 0.0349], ["Cl", "2e", 0.7528, 0.25, 0.6666], ["Cl", "4f", 0.2498, 0.0031, 0.7369]]}}, "notes_on_the_results": {"notes": ["Through its 9 Cl, Tl shares faces with 2 Tl and 1 Co, edges with 2 Tl and 3 Co, and corners with 4 Tl. Through its 4 Cl, Co shares a face with 1 Tl, and edges with 3 Tl. That count leaves out Cs.", "Occupations of the d shells' natural orbitals, out of 1 for each spin, with U = 2.3 eV on Co: Co, majority 1.00 × 4, 0.99 and minority 0.99 × 2, 0.12 × 2, 0.11.", "The electrons with a U may settle in several states, and this is the lowest that a search found in this cell."]}, "run_times": {"relaxation_and_ground_state": ["The learned potential PET-OMat, first guess at the structure, which DFT may not use (14 atoms): 11 s on 4 vCPUs (Intel Xeon).", "Our DFT code, r²SCAN+U+rVV10 single point, 9 runs (14 atoms): from 16 s (18 k-points, light settings) to 46 s (18 k-points, spin-polarised, light settings) on 4 vCPUs (Intel Xeon), summing to 4.6 min.", "Our DFT code, r²SCAN+U+rVV10 single point, 17 runs (spin-polarised, light settings): from 11 s (28 atoms, 9 k-points) to 35 s (28 atoms, 8 k-points) on 16 vCPUs (Intel Xeon), summing to 5.2 min.", "Our DFT code, r²SCAN+U+rVV10 search for the lowest filling of the orbitals (14 atoms, 6 k-points, spin-polarised, light settings): 3.3 min on 4 vCPUs (Intel Xeon).", "Our DFT code, r²SCAN+U+rVV10 search for the lowest filling of the orbitals (28 atoms, 5 k-points, spin-polarised, light settings): 31 s on 16 vCPUs (Intel Xeon).", "Our DFT code, r²SCAN+U+rVV10 relaxation, 6 runs (spin-polarised): from 19 s (14 atoms, 24 k-points, 2 steps) to 89 s (28 atoms, 48 k-points, 2 steps) on 16 vCPUs (Intel Xeon), summing to 4.8 min.", "Our DFT code, r²SCAN+U+rVV10 single point with band energies, 3 runs (28 atoms, spin-polarised): from 25 s (8 k-points, bands at 15 k-points) to 3.6 min (48 k-points, bands at 95 k-points) on 16 vCPUs (Intel Xeon), summing to 5.7 min.", "Our DFT code, r²SCAN+U+rVV10+SOC single point with band energies (28 atoms, 8 k-points, bands at 15 k-points): 2.0 min on 16 vCPUs (Intel Xeon).", "Together these used 5.4 vCPU-hours."]}}